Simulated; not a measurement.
{"formula": "Ba2CuTeS5", "space_group": "Cmc2_1", "property": "band gap and magnetic moments under pressure", "method": {"name": "r²SCAN+rVV10, from cells of slightly less and more volume with the shape and atoms relaxed, at 0 K", "program": "dft", "known_error": "In our tests of r²SCAN on nine mostly stiff crystals without moments, the gap's dE/d ln V was on average 1.0 eV from the measured one and its dE/dP 7 meV per GPa, though a soft crystal's error per GPa can be many times that, and those tests say nothing of a magnet's slopes."}, "notes": ["The slopes leave out spin–orbit coupling, which can change them.", "The remaining notes are on the crystal's structure and ground state.", "A non-collinear magnetic order, of which none was calculated, may be lower.", "r²SCAN+rVV10 can choose the wrong magnetic order, or give one to a crystal that really has none."], "caution": "Some of these results are doubtful; see the notes after them.", "structure": {"cell": {"a": 4.102, "b": 18.281, "c": 12.091}, "sites": [["Ba", "4a", 0, 0.1149, 0], ["Ba", "4a", 0, 0.1191, 0.3944], ["Cu", "4a", 0, 0.4713, 0.2337], ["Te", "4a", 0, 0.2114, 0.6941], ["S", "4a", 0, 0.0347, 0.6704], ["S", "4a", 0, 0.2886, 0.0476], ["S", "4a", 0, 0.2918, 0.3413], ["S", "4a", 0, 0.3441, 0.6967], ["S", "4a", 0, 0.4966, 0.4132]], "relaxed_in": "r²SCAN+rVV10", "starting_structure": "a calculated one from the Alexandria database"}, "values": {"gap_slope_with_pressure_meV_per_GPa": null, "gap_slope_with_log_volume_eV": null, "least_direct_gap_slope_with_log_volume_eV": null, "log_moment_slope_with_log_volume": null, "hydrostatic_bulk_modulus_GPa": null}, "ground_state": {"method": "r²SCAN+rVV10", "program": "dft", "energy_above_hull_meV_per_atom": 75, "band_gap_eV": 0.24, "band_gap_with_spin_orbit_eV": 0.23, "magnetic_order": "antiferromagnetic"}, "notes_on_the_results": {"notes": ["The atoms move on by up to 0.51 Å once they are relaxed more tightly, even with no strain, so the numbers that follow may be far off, and don't count as results. With 1% less and more volume (steps of 0.01 in ln V), and the shape and atoms relaxed, in the same magnetic order, the pressure changes by +0.46 and −0.44 GPa, which is a bulk modulus of 45.0 GPa. Each 1% of volume changes a by 0.21%, b by 0.33% and c by 0.47%. The r²SCAN+rVV10 gap changes by −6 meV when squeezed and by 0 meV when stretched. Those make no single slope, as the top of the valence bands moves to another k-point when squeezed. The squeezed side alone gives a dE/d ln V of 0.59 eV and the stretched side −0.02, and neither counts as a result. The least direct gap changes by −7 meV when squeezed and by +8 meV when stretched, so its dE/d ln V is 0.76 eV and its dE/dP is −16.8 meV per GPa. The integral of the spin density's size, which is 0.07 μB per atom, changes by −0.53% when squeezed and by +0.49% when stretched, so d ln m/d ln V is 0.51.", "A small strain leads to a lower energy, so the structure may be unstable, and these results are for it with its symmetry kept.", "The remaining notes are on the crystal's structure and ground state.", "The ground state's band edges weren't searched for again with spin–orbit coupling, so its gap with that may be too wide.", "In r²SCAN+rVV10, a gap as narrow as this crystal's is often half the real one, or less."]}, "run_times": {"this_property": ["r²SCAN+rVV10 relaxation in a fixed cell, 9 runs (36 atoms, 40 k-points, spin-polarised): from 64 s (1 step) to 4.4 min (11 steps) on 16 vCPUs (AMD EPYC), summing to 26 min.", "r²SCAN+rVV10 single point with band energies, 3 runs (36 atoms, 40 k-points, spin-polarised): from 2.8 min to 2.9 min (both of those: bands at 78 k-points) on 16 vCPUs (AMD EPYC), summing to 8.6 min.", "Together these used 9.1 vCPU-hours."]}}